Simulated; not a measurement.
{"step": "Ta(CH3O)3N* → Ta(CH3O)3* + N*", "face": "ε-TaN(10-11)", "about": "Part of a network of reactions for the thermal atomic layer deposition of TaN on itself. The slab was cut from the crystal at rev-vdW-DF2's lattice (a = 5.210, c = 2.913 Å), and is 9.2 Å thick, with its lowest 58% of atoms held and N outermost. In rev-vdW-DF2 it had the lowest surface energy of 12 endings with the film's own formula, of 4 low-index faces that aren't polar, each in its smallest cell. In rev-vdW-DF2's tests of this slab with Cl, CO and an adatom, a finer k-mesh than the energies' moved an energy of adsorption by up to 0.02 eV (0.7%), a wider cell (where the site was the same) by 0.006 eV (0.3%), and more held layers by 0.03 eV (1.1%), where the percentages are of those energies' mean size. Vibrations are taken on a rigid slab, so by the reduced mass the stretch of a bond to one of its N, other than H's, can be a quarter or more too low. The film is taken to be this form of the crystal, though it may grow in another, or be amorphous.", "method": "Plane-wave PAW DFT in our DFT code. rev-vdW-DF2 made the structures and vibrations, from starts that learned potentials proposed, and r²SCAN+rVV10, optB88-vdW and RPBE are single points on those structures. optB88-vdW is close kin to rev-vdW-DF2, so their agreement shows little, and RPBE has no dispersion, so it binds large fragments too weakly. A star marks what is adsorbed. Each fragment is alone in its cell on a clean face, where a film that grows is crowded and rough. Energies are electronic, with no zero-point energy unless they say so. The slab is Ta48N48, with its lowest 56 atoms held, in a cell of 1.12 nm² by 27.5 Å, with a dipole correction. Its k-mesh is 2×2 shifted for structures and 3×3 shifted for energies, which are extrapolated from a Gaussian smearing of 0.2 eV. Each energy had a search for lower electronic states. rev-vdW-DF2's also tested for a magnet, and the other methods have spin only where it found one. Wavenumbers are with the slab held still, so by the reduced mass the stretch of a bond to one of its atoms is too low, by up to about half where that atom is much the lighter. Reactants and products are each at their lowest found, and apart, from runs that aren't among those timed here. Atoms count as bonded within 1.22 times the sum of their covalent radii plus 0.1 Å, and hollows of different stacking aren't told apart.", "search": "The learned potential PET-MAD began 18 scans and 40 guesses with the bonds half made, and refined the lowest, which it also tried at 24 other places. Another learned potential climbed from 32 copies of the lowest tops. DFT tried 3 of the lowest paths, and a lower one may exist. Moves between sites and conformers are taken to be faster than the step. One calculator jumped between all these structures, which is the likely cause of any warning on its trajectory's energy.", "known_errors": ["Against 15 barriers of small molecules on Ru, Rh, Ir and NiAl, derived from measurements (three are those of functionals that match molecular beams, one of them RPBE), the mean absolute error was 0.41 eV (46% of the mean size) in rev-vdW-DF2, 0.50 (55%) in r²SCAN+rVV10, 0.35 (39%) in optB88-vdW and 0.16 (18%) in RPBE. On average rev-vdW-DF2 put the 7 from the gas 0.56 eV (77%) too low, the 5 splittings on the surface 0.29 eV (31%) too low and the 3 recombinations 0.28 eV (22%) too high. In rev-vdW-DF2, 29 differences between them of over 0.2 eV (0.87 on average) were 58% off, and 86% had the right sign. So rev-vdW-DF2 missed our pass mark (0.2 eV and 25%, with differences under 50% off and 85% right in sign). RPBE met it. Trends between faces are barely tested. No measured case had a halogen, a precursor or a large ligand, or was on Mo or a silicide.", "In all 26 whole reactions that were checked against tabulated enthalpies (of metal halides, carbonyls and RuO₄), all four methods put the way from the gaseous precursor to the film too far uphill, by a mean 1.6 to 1.9 eV a molecule (47% to 57% of the mean size). Their spread doesn't show this error, and how it's shared among the steps is unknown.", "A random 162 steps were searched again on PET-MAD alone, about three times as hard and from another seed. In rev-vdW-DF2 its top was over 0.1 eV lower (about 14% of a typical barrier) in 24, and that much higher in 11. Only 10 of the lower ones were converged saddles that lead to the products, and those were at most 0.5 eV lower.", "As a test of the program alone, VASP made r²SCAN+rVV10 single points on the same structures for 1099 steps of smaller fragments without spin. Its barriers differed from our DFT code's by a mean 0.004 eV (0.6% of their mean size), and by at most 0.03."], "outcome": "The top is a saddle that was converged on DFT's forces, with a negative curvature along its mode. DFT relaxations from its two sides gave the structures before and after it. Those could stop at 0.05 eV/Å, so either may be a shelf and no true minimum. The saddle's mode hardly changes the reacting Ta–N distance, so it's mainly another motion, such as a turn, a slide or an approach to the slab.", "top_above_the_reactants_eV": {"r²SCAN+rVV10": 2.05, "optB88-vdW": 1.89, "RPBE": 1.9}, "reaction_energy_eV": {"rev-vdW-DF2": 0.81, "r²SCAN+rVV10": 0.89, "optB88-vdW": 0.75, "RPBE": 0.74, "range": "0.15 eV, 19% of their mean size (0.14 eV without RPBE)", "signs": "agree"}, "rates": {"about": "By transition-state theory, at kT/h over the highest in free energy of the top and the two sides, with no tunnelling, diffusion or count of equivalent paths. Where two fragments meet, a constant is per site, and is to be multiplied by both coverages. The adsorbate's atoms vibrate harmonically on a rigid slab, with imaginary modes and those under 50 cm⁻¹ raised to that, which understates the entropy of what is loosely bound.", "°C": [200, 300, 400], "forward": {"rev-vdW-DF2_zero_point_change_to_the_top_eV": -0.02, "rev-vdW-DF2_prefactor_over_the_top_at_300_°C_per_s": "3.4e+12", "log10_rate_constant_per_s": {"rev-vdW-DF2": [-7.3, -3.8, -1.4], "r²SCAN+rVV10": [-9.0, -5.2, -2.6], "optB88-vdW": [-7.4, -3.9, -1.4], "RPBE": [-7.5, -4.0, -1.5], "range": [1.7, 1.4, 1.2], "range_without_RPBE": [1.7, 1.4, 1.2]}}, "backward": {"rev-vdW-DF2_zero_point_change_to_the_top_eV": 0.0, "rev-vdW-DF2_prefactor_over_the_top_at_300_°C_per_s": "6.6e+12", "log10_rate_constant_per_s": {"rev-vdW-DF2": [1.4, 3.4, 4.8], "r²SCAN+rVV10": [0.5, 2.7, 4.2], "optB88-vdW": [0.6, 2.8, 4.3], "RPBE": [0.5, 2.7, 4.2], "range": [0.9, 0.7, 0.6], "range_without_RPBE": [0.9, 0.7, 0.6]}}}, "in_rev-vdW-DF2": {"apart": {"Ta(CH3O)3N*": "Ta to 2 N and 4 Ta; O to 1 Ta (×2); N to 2 Ta", "Ta(CH3O)3*": "Ta to 1 N and 4 Ta; O to 1 Ta (×2)", "N*": "N to 3 Ta"}, "along_the_path": {"before": {"eV_against_the_top_on_the_structures_mesh": -1.89, "parting_Ta1–N17_Å": 1.94, "bonded": "Ta to 2 N and 4 Ta; O to 1 Ta (×2); N to 2 Ta"}, "top": {"eV_against_the_top_on_the_structures_mesh": 0.0, "parting_Ta1–N17_Å": 3.39, "bonded": "Ta to 2 N and 4 Ta; O to 1 Ta (×2); N to 4 Ta"}, "after": {"eV_against_the_top_on_the_structures_mesh": -0.26, "parting_Ta1–N17_Å": 3.52, "bonded": "Ta to 2 N and 4 Ta; O to 1 Ta (×2); N to 3 Ta"}}, "at_the_top": {"bonds_to_the_slab_Å": {"Ta1–N(s)": [2.02, 2.22], "Ta1–Ta(s)": [2.97, 3.01, 3.14, 3.49], "O11–Ta(s)": [2.34], "O16–Ta(s)": [2.08], "N17–Ta(s)": [2.01, 2.17, 2.63, 2.69]}, "own_bonds_Å": {"Ta1–O6": 1.9, "C2–O6": 1.41, "Ta1–O11": 2.05, "C7–O11": 1.43, "Ta1–O16": 2.08, "C12–O16": 1.44}, "bader_charge_e": -1.03, "bader_charges_e": {"Ta1": 2.19, "C2": 0.53, "O6": -1.13, "C7": 0.48, "O11": -1.16, "C12": 0.46, "O16": -1.16, "N17": -1.42}, "work_function_eV": {"clean": 4.28, "with_it": 3.42}, "d_band_centre_of_the_bonded_atoms_when_clean_eV": 0.9, "largest_move_of_a_slab_atom_Å": 0.18, "wavenumbers_cm-1": "116i 44 59 71 79 93 97 107 115 136 156 157 187 188 208 223 249 270 383 384 461 473 507 531 964 1006 1110 1120 1125 1135 1143 1144 1145 1405 1413 1422 1424 1426 1434 1435 1440 1443 2901 2905 2932 2963 2967 2986 3006 3017 3033", "structure_Å": "Ta1 0.00 0.00 1.17; C2 -1.27 -1.60 3.61; H3 -0.71 -2.06 4.43; H4 -2.09 -1.00 4.03; H5 -1.69 -2.39 2.97; O6 -0.42 -0.77 2.85; C7 -0.64 2.67 2.53; H8 -0.52 3.76 2.44; H9 -1.72 2.44 2.56; H10 -0.17 2.31 3.47; O11 -0.01 2.03 1.42; C12 2.57 1.00 2.62; H13 2.36 2.07 2.44; H14 2.12 0.68 3.57; H15 3.66 0.84 2.64; O16 2.03 0.19 1.56; N17 -3.26 0.33 0.27; Ta(s) -1.70 0.35 -1.24; Ta(s) 0.26 2.91 -0.74; Ta(s) 0.33 -2.35 -0.89; N(s) 0.37 0.86 -0.84; Ta(s) 2.51 0.22 -0.47; N(s) -1.12 -1.30 0.10; Ta(s) -4.98 0.30 -0.77; Ta(s) -2.93 -2.16 -0.51; Ta(s) -2.92 2.86 -0.57"}}, "run_times": ["a search for a fragment's poses with the learned potential PET-MAD (113 atoms): 1,703 s on 16 vCPUs (Intel Xeon).", "a search for a step's saddles with the learned potential PET-MAD (113 atoms): 1,218 s on 16 vCPUs (AMD EPYC).", "rev-vdW-DF2 search for a saddle and its ends in our DFT code, with the learned potential PET-MAD choosing the steps, 2 runs (113 atoms): 1,375 to 10,789 s each on 16 vCPUs (AMD EPYC, Intel Xeon).", "rev-vdW-DF2 relaxation of a slab in our DFT code (96 atoms): 72 s on 16 vCPUs (AMD EPYC).", "rev-vdW-DF2 single point on a slab in our DFT code, with a search for lower electronic states, 3 runs (96 to 113 atoms): 88 to 760 s each on 16 vCPUs (AMD EPYC, Intel Xeon).", "r²SCAN+rVV10 single point on a slab in our DFT code, with a search for lower electronic states, 2 runs (96 to 113 atoms): 280 to 709 s each on 16 vCPUs (AMD EPYC, Intel Xeon).", "optB88-vdW single point on a slab in our DFT code, with a search for lower electronic states, 2 runs (96 to 113 atoms): 127 to 139 s each on 16 vCPUs (AMD EPYC, Intel Xeon).", "RPBE single point on a slab in our DFT code, with a search for lower electronic states, 2 runs (96 to 113 atoms): 81 to 103 s each on 16 vCPUs (AMD EPYC, Intel Xeon).", "searches for saddles and their ends with a learned potential, and not DFT (113 atoms): 46 s on one shared H100.", "rev-vdW-DF2 force constants of an adsorbate by finite differences in our DFT code, 3 runs (113 atoms): 1,052 to 1,462 s each on 16 vCPUs (AMD EPYC, Intel Xeon)."]}